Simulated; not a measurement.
{"formula": "FeC6O4Cl2·3H2O", "space_group": "C2/c", "property": "electric field gradients and quadrupole couplings", "method": {"name": "r²SCAN+U+rVV10 (U = 2.5 eV on Fe)", "program": "dft", "known_error": "In our tests on 74 crystals, none a known magnet or with a U, 83 quadrupole couplings lay typically 10% from the measured ones, but small ones can be far off, and in four salts with nearly degenerate d orbitals Fe's Mössbauer splittings were mostly 1.6 to 3 times too large."}, "notes": ["The gradients are for atoms at rest. Vzz is the tensor's principal value of largest size. A coupling is the size of eQVzz/h, for the isotope's tabulated quadrupole moment Q (Stone, IAEA, INDC(NDS)-0833, 2021). A site's number counts its element's sites in the structure's order.", "The gradients are those of the magnetic state, whose order, uneven filling of the orbitals or slight distortion can give a site a gradient or an asymmetry that the structure's symmetry forbids. Where it makes a site's atoms differ, the largest is given. An NQR line leaves out the hyperfine field of that order, which would split it.", "Our tests had no ²H. Where water or a CH₃, NH₃ or NH₄ group turns, a measured coupling is an average, and can be far smaller.", "The remaining notes are on the crystal's structure and ground state.", "In our tests on oxides, the gap in r²SCAN with a U missed measured ones by 0.5 eV on average, and was about as often too wide as too narrow.", "r²SCAN+U+rVV10 can choose the wrong magnetic order, or give one to a crystal that really has none."], "caution": "Some of these results are doubtful; see the notes after them.", "structure": {"cell": {"a": 4.81, "b": 14.031, "c": 13.687, "beta": 93.44}, "sites": [["Fe", "4e", 0, 0.1142, 0.25], ["H", "8f", 0.1235, 0.1972, 0.7911], ["H", "8f", 0.1082, 0.4823, 0.8459], ["H", "8f", 0.183, 0.0608, 0.6974], ["C", "8f", 0.0337, 0.3212, 0.4826], ["C", "8f", 0.0581, 0.2459, 0.4167], ["C", "8f", 0.2046, 0.3251, 0.5683], ["O", "4e", 0, 0.8436, 0.25], ["O", "8f", 0.1064, 0.2298, 0.1565], ["O", "8f", 0.1797, 0.3831, 0.6378], ["O", "8f", 0.2138, 0.0064, 0.1818], ["Cl", "8f", 0.2271, 0.4042, 0.0395]], "relaxed_in": "r²SCAN+U+rVV10 (U = 2.5 eV on Fe)", "starting_structure": "a measured one from the Crystallography Open Database"}, "values": {"sites": {"Fe": {"Vzz_1e21_V_per_m2": 18.2, "asymmetry": 0.05}, "H1": {"Vzz_1e21_V_per_m2": 3.49, "asymmetry": 0.12, "isotope": "2H", "quadrupole_coupling_size_MHz": 0.241, "highest_NQR_line_MHz": 0.188}, "H2": {"Vzz_1e21_V_per_m2": 3.91, "asymmetry": 0.11, "isotope": "2H", "quadrupole_coupling_size_MHz": 0.27, "highest_NQR_line_MHz": 0.21}, "H3": {"Vzz_1e21_V_per_m2": 3.41, "asymmetry": 0.13, "isotope": "2H", "quadrupole_coupling_size_MHz": 0.236, "highest_NQR_line_MHz": 0.184}, "C1": {"Vzz_1e21_V_per_m2": 3.76, "asymmetry": 0.02}, "C2": {"Vzz_1e21_V_per_m2": 3.31, "asymmetry": 0.62}, "C3": {"Vzz_1e21_V_per_m2": 3.29, "asymmetry": 0.62}, "O1": {"Vzz_1e21_V_per_m2": -12.2, "asymmetry": 0.89, "isotope": "17O", "quadrupole_coupling_size_MHz": 7.53, "highest_NQR_line_MHz": 2.03}, "O2": {"Vzz_1e21_V_per_m2": -12.5, "asymmetry": 0.57, "isotope": "17O", "quadrupole_coupling_size_MHz": 7.72, "highest_NQR_line_MHz": 2.19}, "O3": {"Vzz_1e21_V_per_m2": -12.3, "asymmetry": 0.64, "isotope": "17O", "quadrupole_coupling_size_MHz": 7.61, "highest_NQR_line_MHz": 2.14}, "O4": {"Vzz_1e21_V_per_m2": -14.7, "asymmetry": 0.68, "isotope": "17O", "quadrupole_coupling_size_MHz": 9.13, "highest_NQR_line_MHz": 2.54}, "Cl": {"Vzz_1e21_V_per_m2": 36.2, "asymmetry": 0.13, "Vzz_axis": "towards a neighbouring C", "isotope": "35Cl", "quadrupole_coupling_size_MHz": 71.6, "highest_NQR_line_MHz": 35.9}}}, "ground_state": {"method": "r²SCAN+U+rVV10", "program": "dft", "energy_above_hull_meV_per_atom": 200, "magnetic_order": "ferromagnetic", "kind_of_order_is_decided_in_this_method": false}, "notes_on_the_results": {"notes": ["Among the atoms of Cl, Vzz lies along 2 different directions.", "By Löwdin's projections, Cl's p orbital along the axis of Vzz holds 1.26 electrons, and the two across it 1.93 each on average. These counts move charge from anions to cations, so they compare only between sites with like neighbours, and to about 0.03 electron. In our tests such counts followed large changes of a gradient, but not always those of about 10%.", "Where the asymmetry is near 1, Vzz's sign and axis say little.", "The remaining notes are on the crystal's structure and ground state.", "Its volume ends 6% smaller than in the measured structure from which it began. The calculation leaves out thermal and zero-point expansion.", "The magnetic order is undecided, since the lowest states are too close to rank with confidence.", "The electrons with a U may settle in several states, and this is the lowest that a search found in this cell."]}, "run_times": {"this_property": ["r²SCAN+U+rVV10 single point with electric field gradients (44 atoms, 96 k-points, spin-polarised): 1.8 min on 16 vCPUs (AMD EPYC).", "r²SCAN+U+rVV10 single point (44 atoms, 96 k-points, spin-polarised): 1.7 min on 16 vCPUs (AMD EPYC).", "Together these used 55 vCPU-minutes."]}}